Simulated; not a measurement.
{"formula": "Zr2Pd2In", "space_group": "P4/mbm", "property": "plasma frequency and Fermi velocity", "method": {"name": "r²SCAN", "program": "The DFT code and BoltzTraP2 26.3.1", "known_error": "In our tests on 28 metals, its plasma frequencies missed the measured ones by 13% in the median and were mostly too high, most of all in the magnets Fe and FeSn, at 1.7 and 2.6 times the measured."}, "notes": ["BoltzTraP2 interpolated the bands from 120 irreducible k-points. The sums over the Fermi surface are at 300 K, without spin–orbit coupling. The plasma frequency is Drude's, unscreened. All electrons are taken to have one mean free path λ, which isn't calculated. Correlations that make electrons heavier are left out."], "structure": {"cell": {"a": 7.523, "c": 3.414}, "sites": [["Zr", "4g", 0.1701, 0.6701, 0], ["Pd", "4h", 0.3714, 0.8714, 0.5], ["In", "2b", 0, 0, 0.5]], "relaxed_in": "r²SCAN", "starting_structure": "a calculated one from the Open Quantum Materials Database"}, "values": {"plasma_frequency_eV": 3.5, "rms_fermi_velocity_1e5_m_per_s": 4.14, "resistivity_times_mean_free_path_1e-16_ohm_m2": 17.4, "lowest_plasma_frequency_eV": 2.43, "highest_plasma_frequency_eV": 4.99, "resistivity_times_mean_free_path_along_best_axis_1e-16_ohm_m2": 9.0, "resistivity_times_mean_free_path_along_worst_axis_1e-16_ohm_m2": 32.8}, "ground_state": {"method": "r²SCAN", "program": "dft", "energy_above_hull_meV_per_atom": 9, "magnetic_order": "none"}, "notes_on_the_results": {"notes": ["The plasma frequency is 2.43 eV in the ab plane and 4.99 along c, with a root mean square of 3.50. On their own k-mesh, these sums have 0.53 states per eV and atom at the Fermi level.", "The resistivity times λ is 32.8 × 10⁻¹⁶ Ω m² in the ab plane and 9.00 along c, with a harmonic mean of 17.4.", "The remaining notes are on the crystal's structure and ground state.", "The crystal lies 9 meV per atom above another structure of this formula, one from the Materials Project in space group P4_2/mnm."]}, "run_times": {"this_property": ["r²SCAN single point with band energies (10 atoms, 224 k-points, bands at 54 k-points): 18 s on 4 vCPUs (AMD EPYC).", "r²SCAN single point with band energies, 2 runs (10 atoms, 224 k-points): 8 s (bands at 120 k-points) and 23 s (bands at 320 k-points) on 16 vCPUs (AMD EPYC).", "BoltzTraP2, band interpolation and Boltzmann transport, 2 runs (10 atoms, 8 bands): 3 s (54 irreducible k-points) and 3 s (120 irreducible k-points) on 4 vCPUs (Intel Xeon).", "Together these used 9.9 vCPU-minutes."]}}